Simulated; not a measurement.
{"step": "Si2Cl6* → 2 SiCl3*", "covered_by": "CH3*, 10 in the cell, or 6.5 a nm²", "face": "TaSi₂(10-12)", "about": "Part of a network of reactions for the thermal atomic layer deposition of TaSi2 on itself. The slab was cut from the crystal at rev-vdW-DF2's lattice (a = 4.800, c = 6.586 Å), and is 7.6 Å thick, with its lowest 52% of atoms held and Si outermost. In rev-vdW-DF2 it had the lowest surface energy of 24 endings of 6 low-index faces that aren't polar, each in its smallest cell, at chemical potentials midway between those of the film's equilibria with its two neighbouring solids. In rev-vdW-DF2's tests of this slab with Cl, CO and an adatom, a finer k-mesh than the energies' moved an energy of adsorption by up to 0.009 eV (0.6%), a wider cell (where the site was the same) by 0.01 eV (0.7%), and more held layers by 0.06 eV (3.8%), where the percentages are of those energies' mean size.", "method": "Plane-wave PAW DFT in our DFT code. rev-vdW-DF2 made the structures and vibrations, from starts that learned potentials proposed, and r²SCAN+rVV10, optB88-vdW and RPBE are single points on those structures. optB88-vdW is close kin to rev-vdW-DF2, so their agreement shows little. RPBE has no dispersion, so it binds large fragments too weakly, to the slab and to each other. A star marks what is adsorbed. Energies are electronic, with no zero-point energy unless they say so. PET-MAD ran with D3 dispersion. The slab is Ta27Si60, with its lowest 45 atoms held, in a cell of 1.53 nm² by 27.5 Å, with a dipole correction. Its k-mesh is 2×2 shifted for structures and 3×3 shifted for energies, which are extrapolated from a Gaussian smearing of 0.2 eV. Each energy had a search for lower electronic states. rev-vdW-DF2's also tested for a magnet, and the other methods have spin only where it found one. In a bond or a structure the slab's atoms are marked (s) and the layer's (l), and z is from the slab's highest atom under the layer alone. Atoms count as bonded within 1.22 times the sum of their covalent radii plus 0.1 Å, and hollows of different stacking aren't told apart. Wavenumbers are with the slab held still, so by the reduced mass the stretch of a bond to one of its atoms is too low, by up to about half where that atom is much the lighter. The layer is held still too, so the stretch of a heavy atom's bond to one of its light atoms can be several times too low. The layer's copies are spectators, and whatever the equation names is added to them. Every structure has that same count, which stay whole on the slab but are arranged anew, and its energy is taken against the layer alone, as its own search arranged it, which needn't be the lowest way. What is added can squeeze the spectators into the rest of a small cell, which can cost more than on a wide face at this coverage. Only a metal atom that is added, bare or in a complex, may bond to spectators, and not if one of its ligands is their like. Any other bond to one counts as another species, and so as another step. Whether such a layer would form, or last at a process's temperature, isn't tested here. Each reactant and product is at its lowest found, in a cell of its own with the whole layer. But Si2Cl6* was sought by landing the free molecule, so a lower form may lie behind a barrier. A path may pass through such a form, and the values still count from the given one.", "the_layer_alone_in_rev-vdW-DF2": {"copies_by_their_bonds": {"C to 1 Si": 6, "C to 1 Si and 1 Ta; H to 1 Ta": 4}, "it_rebuilds_the_face": "It moves atoms of the slab by up to about 0.9 Å."}, "search": "The learned potential PET-MAD began 18 scans and 40 guesses with the bonds half made, tried tops in 48 further arrangements of the spectators, and refined the lowest. DFT tried 2 of its lowest paths, and a lower one may exist. Moves between sites, of the spectators too, are taken to be faster than the step.", "known_errors": ["Against 15 barriers of small molecules on Ru, Rh, Ir and NiAl, derived from measurements (three are those of functionals that match molecular beams, one of them RPBE), the mean absolute error was 0.41 eV (46% of the mean size) in rev-vdW-DF2, 0.50 (55%) in r²SCAN+rVV10, 0.35 (39%) in optB88-vdW and 0.16 (18%) in RPBE. On average rev-vdW-DF2 put the 7 from the gas 0.56 eV (77%) too low, the 5 splittings on the surface 0.29 eV (31%) too low and the 3 recombinations 0.28 eV (22%) too high. In rev-vdW-DF2, 29 differences between them of over 0.2 eV (0.87 on average) were 58% off, and 86% had the right sign. So rev-vdW-DF2 missed our pass mark (0.2 eV and 25%, with differences under 50% off and 85% right in sign). RPBE met it. Trends between faces are barely tested. No measured case had a halogen, a precursor or a large ligand, or was on Mo or a silicide.", "That check is of clean faces. Among spectators only two values were checked, water's binding among O on Ru and CO's barrier to burning among O on Rh (with 0.44 of a layer, against the measured 0.5), and the mean absolute error was 0.18 eV (20% of the mean size) in rev-vdW-DF2, 0.33 (37%) in r²SCAN+rVV10, 0.18 (21%) in optB88-vdW and 0.27 (30%) in RPBE. These are too few for a pass.", "A lower arrangement may exist. A fragment that is no step's reactant has seldom had such a start.", "Of 161 random states and tops on covered faces, a search twice as long from another seed found one lower by over 0.1 eV for 29 (18%), by 1.12 eV at most, and only a higher one for 25. It found one for 1 of the 2 that had none.", "In 14 random cases with no spin in the narrower cells, VASP's r²SCAN+rVV10 gave the saddles' heights over their two ends within 0.008 eV of this program's on average (1.0% of their mean size), and 0.04 eV at worst."], "outcome": "The top is a saddle that was converged on DFT's forces, with a negative curvature along its mode. DFT relaxations from its two sides gave the structures before and after it. Those could stop at 0.05 eV/Å, so either may be a shelf and no true minimum.", "top_above_the_reactants_eV": {"covered": {"r²SCAN+rVV10": 2.49, "optB88-vdW": 1.88, "RPBE": 2.43}, "clean": {"rev-vdW-DF2": 0.61, "r²SCAN+rVV10": 0.92, "optB88-vdW": 0.66, "RPBE": 1.25}}, "top_above_the_free_molecule_eV": {"covered": {"r²SCAN+rVV10": 1.92, "optB88-vdW": 1.19, "RPBE": 2.83, "signs": "agree"}, "clean": {"rev-vdW-DF2": 0.09, "r²SCAN+rVV10": 0.37, "optB88-vdW": -0.01, "RPBE": 1.67}}, "rates": {"about": "By transition-state theory, at kT/h over the highest in free energy of the top and the two sides, with no tunnelling, diffusion or count of equivalent paths. Where two fragments meet, a constant is per site, and is to be multiplied by both coverages. The adsorbate's atoms vibrate harmonically on a rigid slab, with imaginary modes and those under 50 cm⁻¹ raised to that, which understates the entropy of what is loosely bound. They leave out the layer's own vibrations and the entropy of its arrangements. The products apart have no energy here, so no rise to them is counted.", "°C": [200, 300, 400], "forward": {"rev-vdW-DF2_zero_point_change_to_the_top_eV": -0.1, "rev-vdW-DF2_prefactor_over_the_top_at_300_°C_per_s": "1.1e+14", "log10_rate_constant_per_s": {"rev-vdW-DF2": [-6.4, -2.7, -0.2], "r²SCAN+rVV10": [-11.5, -7.0, -3.8], "optB88-vdW": [-5.0, -1.6, 0.8], "RPBE": [-10.9, -6.4, -3.3], "range": [6.5, 5.4, 4.6], "range_without_RPBE": [6.5, 5.4, 4.6]}}, "from_the_gas": {"about": "Of an ideal gas that is trapped at every collision, and then either leaves or takes this step, on 15 sites a nm². It assumes a free way to where the path begins, which may be a ready hole in the layer, so the real chance may be orders of magnitude lower.", "collisions_per_site_and_s_at_10_Pa": [4900.0, 4500.0, 4100.0], "log10_chance_per_collision_if_the_way_in_is_free": {"rev-vdW-DF2": [-19.0, -16.0, -13.8], "r²SCAN+rVV10": [-23.2, -19.4, -16.8], "optB88-vdW": [-15.4, -13.0, -11.3], "RPBE": [-32.8, -27.4, -23.6], "range": [17.4, 14.4, 12.3], "range_without_RPBE": [7.8, 6.4, 5.5]}}}, "in_rev-vdW-DF2": {"apart": {"Si2Cl6*": "it lies clear of the slab"}, "along_the_path": {"before": {"eV_against_the_top_on_the_structures_mesh": -1.98, "parting_Si2–Si5_Å": 2.37, "bonded": "it lies clear of the slab"}, "top": {"eV_against_the_top_on_the_structures_mesh": 0.0, "parting_Si2–Si5_Å": 4.85, "bonded": "it lies clear of the slab"}, "after": {"eV_against_the_top_on_the_structures_mesh": -0.06, "parting_Si2–Si5_Å": 5.67, "bonded": "it lies clear of the slab"}}, "at_the_top": {"bonds_to_the_slab_Å": "none, and the nearest contact is 4.09 Å", "own_bonds_Å": {"Cl1–Si2": 2.11, "Si2–Cl3": 2.17, "Si2–Cl4": 2.17, "Si5–Cl6": 2.21, "Si5–Cl7": 2.2, "Si5–Cl8": 2.18}, "bader_charge_e": -1.01, "bader_charges_e": {"Cl1": -0.71, "Si2": 1.75, "Cl3": -0.72, "Cl4": -0.72, "Si5": 1.56, "Cl6": -0.73, "Cl7": -0.73, "Cl8": -0.73}, "work_function_eV": {"the_layer_alone": 3.65, "with_it": 5.71}, "moment_of_the_cell_μB": 0.76, "wavenumbers_cm-1": "21i 25 27 36 37 46 51 54 58 60 65 68 142 147 150 154 192 199 291 338 372 386 409 465", "to_the_nearest_spectators_Å": ["Cl6–H(l) 2.62", "Cl3–H(l) 2.62", "Cl8–H(l) 2.64"], "structure_Å": "Cl1 0.00 0.00 5.99; Si2 1.10 1.52 5.01; Cl3 2.45 0.36 3.78; Cl4 -0.32 2.20 3.53; Si5 3.68 5.61 4.75; Cl6 1.98 5.71 3.34; Cl7 5.01 4.24 3.67; Cl8 4.64 7.51 4.25; H(l) 0.52 4.24 1.74; H(l) 3.24 2.12 2.00; H(l) 3.81 7.72 1.75"}}, "notes": ["The top's structure and vibrations were found without spin. Its single point has spin, which lowers it by 0.04 eV in rev-vdW-DF2.", "The two faces' tops are bound in unlike ways, so their difference includes a change of path.", "In RPBE the reactant lies above the free molecule at this structure, so barriers and rates from that state mean little there."], "doubts": ["Some of these results are doubtful; see the notes after them."], "notes_on_the_results": {"doubts": ["Si2Cl6*, with the layer, moves an atom of the slab by about 1.18 Å, so it doesn't simply lie on the face as that was cut.", "The top, with the layer, moves an atom of the slab by about 1.2 Å, so it doesn't simply lie on the face as that was cut.", "Past the top one product has yet to bond to the surface. DFT didn't follow the rest of the way, so the barrier may be too low."]}, "run_times": ["a search for a fragment's layers with the learned potential PET-MAD (167 atoms): 6,184 s on 16 vCPUs (AMD EPYC).", "anneals by molecular dynamics, and relaxations with a learned potential, and not DFT (127 atoms): 109 s on one shared H100.", "relaxations with a learned potential, and not DFT (127 atoms): 2 s on one shared H100.", "rev-vdW-DF2 relaxation of a slab in our DFT code, 5 runs (127 atoms): 189 to 659 s each on 16 vCPUs (AMD EPYC, Intel Xeon).", "rev-vdW-DF2 single point on a slab in our DFT code, with a search for lower electronic states, 4 runs (127 to 135 atoms): 55 to 1,766 s each on 16 vCPUs (AMD EPYC, Intel Xeon).", "a search for a fragment's poses with the learned potential PET-MAD (95 atoms): 950 s on 16 vCPUs (AMD EPYC).", "a search for a step's saddles with the learned potential PET-MAD, 2 runs (95 to 135 atoms): 3,819 to 5,425 s each on 16 vCPUs (AMD EPYC, Intel Xeon).", "a search for a fragment's poses among spectators with the learned potential PET-MAD (135 atoms): 1,297 s on 16 vCPUs (Intel Xeon).", "rev-vdW-DF2 search for a saddle and its ends in our DFT code, with the learned potential PET-MAD choosing the steps (135 atoms): 6,031 s on 16 vCPUs (Intel Xeon).", "r²SCAN+rVV10 single point on a slab in our DFT code, with a search for lower electronic states (127 atoms): 207 s on 16 vCPUs (AMD EPYC).", "optB88-vdW single point on a slab in our DFT code, with a search for lower electronic states (127 atoms): 195 s on 16 vCPUs (Intel Xeon).", "RPBE single point on a slab in our DFT code, with a search for lower electronic states (127 atoms): 141 s on 16 vCPUs (Intel Xeon).", "r²SCAN+rVV10 single point on a slab in our DFT code, with a search for lower electronic states (135 atoms): 1,482 s on 32 vCPUs (Intel Xeon).", "optB88-vdW single point on a slab in our DFT code, with a search for lower electronic states (135 atoms): 962 s on 32 vCPUs (Intel Xeon).", "RPBE single point on a slab in our DFT code, with a search for lower electronic states (135 atoms): 244 s on 32 vCPUs (AMD EPYC).", "rev-vdW-DF2 force constants of an adsorbate by finite differences in our DFT code, 2 runs (135 atoms): 685 to 864 s each on 16 vCPUs (AMD EPYC, Intel Xeon)."]}